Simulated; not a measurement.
{"formula": "TlBS2", "space_group": "R-3m", "property": "band gap under pressure", "method": {"name": "r²SCAN, from cells of slightly less and more volume with the shape and atoms relaxed, at 0 K", "program": "dft", "known_error": "In our tests of r²SCAN on nine mostly stiff crystals without moments, the gap's dE/d ln V was on average 1.0 eV from the measured one and its dE/dP 7 meV per GPa, though a soft crystal's error per GPa can be many times that."}, "notes": ["The slopes leave out spin–orbit coupling, which can change them.", "The remaining notes are on the crystal's structure and ground state.", "The gap in r²SCAN is typically 20 to 30% too narrow, by our tests."], "caution": "Some of these results are doubtful; see the notes after them.", "values": {"gap_slope_with_pressure_meV_per_GPa": -36.9, "gap_slope_with_log_volume_eV": 0.79, "least_direct_gap_slope_with_log_volume_eV": 0.3, "hydrostatic_bulk_modulus_GPa": 21.5}, "structure": {"cell": {"a": 10.01, "c": 17.75}, "sites": [["Tl", "18h", 0.1338, 0.8662, 0.0919], ["B", "18h", 0.1022, 0.8978, 0.2959], ["S", "18h", 0.1062, 0.8938, 0.7375], ["S", "18h", 0.1256, 0.8744, 0.4056]], "relaxed_in": "r²SCAN", "starting_structure": "a measured one from the Crystallography Open Database"}, "ground_state": {"method": "r²SCAN", "program": "dft", "energy_above_hull_meV_per_atom": 0, "band_gap_eV": 2.09, "band_gap_with_spin_orbit_eV": 2.0, "magnetic_order": "none"}, "notes_on_the_results": {"notes": ["With 2% less and more volume (steps of 0.02 in ln V), and the shape and atoms relaxed, the pressure changes by +0.46 and −0.40 GPa, which is a bulk modulus of 21.5 GPa. Each 1% of volume changes a by 0.26% and c by 0.48%.", "The r²SCAN gap changes by −16 meV when squeezed and by +16 meV when stretched, so dE/d ln V is 0.79 eV and dE/dP is −36.9 meV per GPa.", "The least direct gap changes by −6 meV when squeezed and by +6 meV when stretched, so its dE/d ln V is 0.30 eV and its dE/dP is −13.8 meV per GPa.", "A slope of under 1 eV in the volume is within the method's error, so even its sign is unsure."]}, "run_times": {"this_property": ["r²SCAN relaxation in a fixed cell, 5 runs (24 atoms, 80 k-points): from 6 s (1 step) to 23 s (7 steps) on 16 vCPUs (AMD EPYC), summing to 70 s.", "r²SCAN single point with band energies, 3 runs (24 atoms, 3×3×3 k-mesh, bands at 27 k-points): 9 to 13 s each on 16 vCPUs (AMD EPYC), summing to 34 s.", "Together these used 28 vCPU-minutes."]}}